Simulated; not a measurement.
{"formula": "Pd5Sb", "space_group": "Cmmm", "property": "Bader charges", "method": {"name": "r²SCAN, with Bader's analysis of the density", "program": "our DFT code", "known_error": "In our tests on over 100 crystals, our DFT code's and VASP's mean charges of an element differed by 0.01 e in the median, and by about 0.3 e at most, in perchlorates, where our DFT code's match a calculation with all the electrons."}, "notes": ["A Bader charge is not an oxidation state: in a salt it's usually smaller, and in an alloy it also counts how the atoms share the space.", "Our own script averages the atoms' charges, and gives any maximum of the density on a bond between two like atoms of a non-metal or metalloid to those atoms.", "Electrons between the atoms, as in an electride, count as an atom's unless the density has a maximum there.", "The values leave out spin–orbit coupling."], "values": {"mean_charges_e": {"Pd": -0.14, "Sb": 0.72}, "mean_basin_volumes_Å3": {"Pd": 15.6, "Sb": 16.5}}, "structure": {"cell": {"a": 4.12, "b": 11.369, "c": 4.031}, "sites": [["Pd", "2a", 0, 0, 0], ["Pd", "4i", 0, 0.3348, 0], ["Pd", "4j", 0, 0.1662, 0.5], ["Sb", "2c", 0.5, 0, 0.5]], "relaxed_in": "r²SCAN", "starting_structure": "a calculated one from the Alexandria database"}, "ground_state": {"method": "r²SCAN", "program": "our DFT code", "energy_above_hull_meV_per_atom": 23, "magnetic_order": "none"}, "notes_on_the_results": {"notes": ["The remaining notes are on the crystal's structure and ground state.", "The crystal lies 23 meV per atom above another structure of this formula, one built by analogy with a form of Pd₅As, in space group C2/m."]}, "run_times": {"this_property": ["Our DFT code, r²SCAN single point with Bader charges (6 atoms, 864 k-points): 43 s on 4 vCPUs (Intel Xeon)."]}}